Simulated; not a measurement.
{"formula": "Cs3La2US6", "space_group": "C2/m", "property": "effective masses", "method": {"name": "r²SCAN+rVV10 without spin–orbit coupling or phonons, as the bare bands' conductivity masses, averaged over each edge's carriers at 300 K", "program": "The DFT code and BoltzTraP2 26.3.1", "known_error": "We have no test on magnets or on bands as narrow as its holes', whose masses depend strongly on the functional, and whose real carriers often hop as small polarons."}, "notes": ["A carrier's mass is the harmonic mean over directions.", "The distance to the next band is the least at one k-point, among the states within 0.1 eV of the edge.", "The moments are held in their order, which a real crystal may have lost at 300 K. Another order, even of nearly the same energy, can halve or double a heavy mass.", "Values are capped at 50 mₑ. A heavier mass is only rough, and the interpolation's noise can make it far too light.", "In reality an actinide's 5f bands are much changed by spin–orbit coupling and by correlation, which are left out, so the figures for any edge that is made of them are only a rough guide.", "The remaining notes are on the crystal's structure and ground state.", "A partly filled 5f shell has several states in r²SCAN, and a calculation can end in one that is up to 0.1 eV per atom above the lowest, with another gap and another ranking of the magnetic orders.", "The ground state's moments on uranium are the spins alone, without the orbital moments that spin–orbit coupling brings. The real moments on uranium, and their order, may be quite different, or they may vanish.", "r²SCAN puts the filled 5f levels of uranium too high and the empty ones too low, so the real gap may be much wider than r²SCAN's.", "The ground state's two gaps alone don't show whether spin–orbit coupling has inverted the bands.", "r²SCAN+rVV10 can choose the wrong magnetic order, or give one to a crystal that really has none."], "caution": "Some of these results are doubtful; see the notes after them.", "values": {"electron_mass_mₑ": 0.55, "electron_masses_by_direction_mₑ": {"along a": 0.5, "along b": 0.55, "normal to the ab plane": 0.62}, "electron_density_of_states_mass_mₑ": 1.2, "effective_density_of_conduction_states_at_300_K_per_cm3": 3.1e+19, "distance_to_the_next_conduction_band_of_its_spin_eV": 0.0, "hole_mass_mₑ": 34, "hole_masses_by_direction_mₑ": {"at 4° from a": 17, "along b": 41, "at 4° from the normal to the ab plane": "over 50"}, "hole_density_of_states_mass_mₑ": 14, "effective_density_of_valence_states_at_300_K_per_cm3": 1.4e+21, "distance_to_the_next_valence_band_of_its_spin_eV": 0.02}, "structure": {"cell": {"a": 7.392, "b": 12.817, "c": 8.402, "beta": 107.1}, "sites": [["Cs", "2a", 0, 0, 0], ["Cs", "4g", 0, 0.3317, 0], ["La", "4h", 0, 0.1664, 0.5], ["U", "2d", 0, 0.5, 0.5], ["S", "4i", 0.2366, 0, 0.689], ["S", "8j", 0.2256, 0.3367, 0.6878]], "relaxed_in": "r²SCAN+rVV10", "starting_structure": "a calculated one from the Alexandria database"}, "ground_state": {"method": "r²SCAN+rVV10", "program": "dft", "energy_above_hull_meV_per_atom": 4, "magnetic_order": "antiferromagnetic"}, "notes_on_the_results": {"notes": ["Spin–orbit coupling, which is left out, takes much of r²SCAN+rVV10's gap, so the real masses may be far from these, and even several times lighter.", "Holes: 16.9 mₑ at 4° from a, 40.7 along b and 220 at 4° from the normal to the ab plane, with a harmonic mean of 34.0. Their density-of-states mass, with all bands and valleys, is 14.4 mₑ. At the edge's own wavevector, the next band of its spin lies 0.07 eV lower. Among the states within 0.1 eV of the edge, that vertical distance falls to about 0.02 eV.", "The gap of these bands, 0.24 eV, is well under HSE06's, 0.91, so their edges may be other states than the real ones, or have other shapes.", "The magnetic cell is twice as large as the crystal's primitive cell. That folds the bands, so the next band can be the same one, brought from another wavevector."]}, "run_times": {"this_property": ["r²SCAN+rVV10 single point with band energies, 6 runs (24 atoms, 120 k-points, spin-polarised): from 2.6 min (bands at 32 k-points) to 13 min (bands at 320 k-points) on 16 vCPUs, summing to 40 min.", "BoltzTraP2, band interpolation and Boltzmann transport (24 atoms, 16 bands, 539 irreducible k-points): 19 s on 4 vCPUs (AMD EPYC).", "Together these used 11 vCPU-hours."]}}